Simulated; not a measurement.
{"formula": "Sr2NiRh3Ga4", "space_group": "P-4m2", "property": "Bader charges", "method": {"name": "r²SCAN, with Bader's analysis of the density", "program": "our DFT code", "known_error": "In our tests on over 100 crystals, our DFT code's and VASP's mean charges of an element differed by 0.01 e in the median, and by about 0.3 e at most, in perchlorates, where our DFT code's match a calculation with all the electrons."}, "notes": ["Sites are numbered by element in the order of the structure's list, and are given only where an element's atoms differ by 0.05 e or more.", "A Bader charge is not an oxidation state: in a salt it's usually smaller, and in an alloy it also counts how the atoms share the space.", "Our own script averages the atoms' charges, and gives any maximum of the density on a bond between two like atoms of a non-metal or metalloid to those atoms.", "Electrons between the atoms, as in an electride, count as an atom's unless the density has a maximum there."], "structure": {"cell": {"a": 4.266, "c": 10.236}, "sites": [["Sr", "2g", 0, 0.5, 0.2441], ["Ni", "1a", 0, 0, 0], ["Rh", "1b", 0.5, 0.5, 0], ["Rh", "2g", 0, 0.5, 0.6289], ["Ga", "1c", 0.5, 0.5, 0.5], ["Ga", "1d", 0, 0, 0.5], ["Ga", "2g", 0, 0.5, 0.879]], "relaxed_in": "r²SCAN", "starting_structure": "a calculated one from the Alexandria database"}, "values": {"mean_charges_e": {"Sr": 1.39, "Ni": -0.36, "Rh": -1.04, "Ga": 0.18}, "charges_of_unlike_sites_e": {"Rh1": -0.87, "Rh2": -1.12, "Ga1": 0.31, "Ga2": 0.3, "Ga3": 0.05}, "mean_basin_volumes_Å3": {"Sr": 17.6, "Ni": 16.5, "Rh": 23.1, "Ga": 16.3}}, "ground_state": {"method": "r²SCAN", "program": "our DFT code", "energy_above_hull_meV_per_atom": 56, "magnetic_order": "none"}, "run_times": {"this_property": ["Our DFT code, r²SCAN single point with Bader charges (10 atoms, 486 k-points): 58 s on 4 vCPUs (AMD EPYC)."]}}